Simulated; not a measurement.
{"material": "amorphous Ge₂₄Sb₈Te₆₈", "nominal_atomic_percent": {"Ge": 24.0, "Sb": 8.0, "Te": 68.0}, "how_its_cells_were_made": "A learned potential (a NEP) cooled 6 melts of about 100 atoms (starting temperature 1200 K) at 0.7 to 2.1 K/ps, under 0.3 GPa, and another, PET-MAD, annealed them. VASP, in r²SCAN+rVV10 without spin, then relaxed each glass's atoms and volume at 0 K. The melts were cooled under a load, which was chosen to bring six trial glasses near their measured densities. So fast a quench leaves more disorder than a real glass has, and the composition may really crystallise or unmix.", "cell": "Number 6 of 6. One cell's values scatter about the glass's.", "atoms_in_the_cell": {"Ge": 24, "Sb": 8, "Te": 68}, "structure": {"method": "A learned potential's quench, last relaxed in r²SCAN+rVV10 by our DFT code.", "cubic_cell_side_angstrom": 15.096, "positions_angstrom": {"Ge": [[0.58, 9.12, 2.87], [8.21, 0.39, 9.12], [14.4, 5.39, 10.4], [8.18, 9.47, 12.6], [0.16, 8.86, 11.39], [0.58, 1.64, 5.96], [11.87, 13.51, 14.63], [7.82, 6.44, 10.24], [4.12, 0.13, 3.83], [7.27, 3.84, 7.77], [8.76, 0.34, 13.36], [5.71, 5.3, 14.19], [2.28, 13.91, 8.04], [11.4, 1.76, 1.0], [3.32, 7.34, 0.9], [1.62, 2.11, 9.94], [3.23, 14.88, 11.58], [9.61, 6.78, 13.79], [2.26, 4.43, 13.31], [4.63, 3.31, 1.81], [4.6, 11.32, 0.57], [5.89, 12.44, 12.17], [10.95, 8.47, 2.88], [9.72, 3.68, 8.38]], "Sb": [[6.68, 11.75, 3.87], [1.11, 12.35, 4.56], [11.22, 12.0, 11.37], [10.52, 2.48, 4.72], [10.9, 12.59, 4.24], [2.79, 6.49, 3.93], [9.41, 6.98, 5.88], [1.68, 9.05, 7.29]], "Te": [[14.0, 11.12, 3.16], [12.47, 3.2, 2.89], [11.78, 13.31, 8.59], [0.05, 10.92, 12.99], [12.49, 7.91, 0.83], [11.31, 5.47, 0.15], [11.43, 11.04, 14.19], [2.39, 8.53, 10.15], [14.28, 14.26, 0.18], [1.74, 4.68, 9.81], [13.5, 1.67, 14.54], [7.89, 5.05, 12.63], [4.26, 10.16, 7.46], [9.62, 9.66, 8.42], [4.59, 10.43, 13.19], [13.46, 9.43, 9.55], [5.74, 4.88, 9.58], [14.47, 6.7, 12.66], [2.13, 3.69, 2.86], [6.61, 8.82, 10.61], [13.8, 6.9, 8.35], [14.45, 0.05, 4.21], [13.99, 12.37, 10.92], [10.62, 1.21, 8.6], [1.38, 9.16, 0.36], [2.95, 6.21, 6.72], [10.53, 8.43, 11.94], [6.81, 1.37, 7.13], [5.48, 7.65, 6.55], [2.63, 9.8, 4.36], [12.86, 3.34, 10.8], [2.44, 12.67, 10.48], [6.9, 5.09, 5.53], [8.42, 13.77, 4.86], [4.06, 1.29, 9.6], [7.87, 8.3, 15.0], [10.62, 5.03, 10.45], [5.17, 9.15, 1.83], [12.2, 0.4, 5.88], [0.07, 0.55, 8.38], [6.38, 13.04, 1.36], [7.56, 1.63, 11.28], [0.42, 11.9, 7.27], [11.61, 10.99, 6.87], [9.22, 6.57, 3.11], [3.17, 1.89, 5.58], [8.32, 12.93, 8.97], [10.43, 14.47, 1.55], [1.13, 1.18, 12.35], [2.63, 15.02, 1.68], [4.41, 2.92, 14.26], [14.95, 4.05, 5.97], [15.08, 6.75, 3.79], [11.33, 4.51, 6.47], [2.19, 12.26, 1.19], [7.89, 9.54, 6.22], [6.11, 5.45, 1.69], [11.28, 14.79, 12.34], [6.15, 1.63, 3.11], [0.93, 4.76, 0.54], [4.54, 13.14, 5.32], [3.81, 6.86, 13.29], [5.61, 12.79, 9.57], [4.94, 14.47, 13.49], [12.03, 8.34, 5.23], [9.63, 10.72, 2.51], [8.3, 12.08, 13.11], [9.44, 2.73, 14.73]]}}, "density": {"method": "The volume that VASP's r²SCAN+rVV10 gave after the learned potential's quench.", "known_error": "It was about 4% under the measured density in 32 chalcogenide glasses and films.", "g_per_cm3": 5.5}, "thermal_conductivity": {"method": "Calculated by the harmonic theory of Allen and Feldman, in r²SCAN+rVV10 without spin, by our plane-wave PAW DFT code. That relaxed the cell's atoms again at its volume, to 0.003 eV/Å, and found its force constants by perturbation theory, at 300 eV and Γ. They were interpolated to 4×4×4 wavevectors. The long-ranged forces of the Born charges are left out in this cell, where the filled and empty levels at that k-point, which may be a defect's, lie within 0.5 eV, and the levels there are smeared by 0.05 eV. A mode's diffusivity sums its couplings to the others by the heat flux, and we gave that sum's delta function a Gaussian's standard deviation of 0.28 meV, which is four spacings of the lower half of the modes. The modes have Bose–Einstein statistics, and the structure is frozen at every temperature. Anharmonicity, the long free paths of sound waves, any electrons' heat and a film's interfaces are left out.", "known_error": "It usually reads low, and it failed its check on changes. For about 35 chalcogenide glasses and films at room temperature, it gave a median of about 0.75 of the measured value, and 0.6 to 1.15 for eight in ten. Most bulk selenides read about 0.7, as did Ge₂Sb₂Te₅, the best-measured film, while one laboratory's films and two Te-rich glasses mostly read high. It followed the changes among bulk Ge–Ga–Se glasses, but among like tellurides it did worse than assuming none. Other temperatures are unchecked, and many such glasses soften or crystallise below 600 K.", "at_300_k_w_per_m_k": 0.127, "along_x_y_and_z_at_300_k_w_per_m_k": [0.118, 0.148, 0.114], "by_temperature_w_per_m_k": {"100 K": 0.12, "150 K": 0.124, "200 K": 0.125, "250 K": 0.126, "300 K": 0.127, "400 K": 0.127, "500 K": 0.127, "600 K": 0.127}}, "notes_on_the_results": {"remarks": ["2 of the 6 melts showed Bragg peaks at first, and ended amorphous only when cooled again, faster."]}, "run_times": ["r²SCAN+rVV10 relaxation, perturbation theory and Allen–Feldman sums in our DFT code (100 atoms): 3,459 s on 16 vCPUs (AMD EPYC)."]}